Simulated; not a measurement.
{"material": "amorphous SiO₂/largely crystalline HfO₂ with an oxide layer of 75% Be and 25% Mg", "family": "dipole layers between amorphous silica and largely crystalline hafnia", "design": {"dopant": "Be", "codopant": "Mg", "share": 25}, "added_cations_1e14_per_cm2": {"Be": 5.44, "Mg": 1.81}, "method": "Learned potentials made this structure. NEP89 quenched the two films, and PET-MAD relaxed them, and then, with every mass set to 25 u, melted the middle of the stack at 5000 K, held it at 3200 K for 4.5 ps, cooled it to 1400 K in 9 ps and then to 100 K, and relaxed it. r²SCAN at 500 eV (PAW, Γ point, dipole correction) then relaxed it for up to 12 steps, towards 0.12 eV/Å. Atoms tagged 0 stayed where the potentials put them, and those tagged 2 moved as one body. The undoped stacks' and crystalline oxides' values were calculated beforehand in the DFT code, with the same PAW files. A threshold shift is the vacuum step of a blank, which is the same stack with a layer of HfO₂, less this stack's.", "check_against_measurements": "This method missed its check: for six elements, differences between mean shifts were 0.32 V off, where 0.25 was allowed and predicting no change gives 0.44. That supports a large change's direction, and not its size. The other quantities are unchecked. No measured shift was compared for Be.", "limits": "There is no silicon channel, gate metal or fixed charge, and the layer was put at the interface by hand. The potentials have no explicit long-range electrostatics. PET-MAD's energies favour large dipoles more than r²SCAN's do, so it probably exaggerates differences between layers. The slab's free faces can set its gap. The melt's height is fixed by an assumed volume for each oxide, which the added thickness mostly repeats.", "note": "This is one small glass. Its step scatters from glass to glass by 0.6 to 1.2 V, depending on the layer, so only the mean of many is a prediction. A state's shares are as the DFT code divides it among the atoms, and another division would give other shares.", "zero_of_the_shifts": "The blank only adds HfO₂ to HfO₂, which should shift nothing, yet its vacuum step lies 0.26 ± 0.05 V from that of the stack with no layer, for an unknown cause. So the zero of these shifts is unsure by about that much, and those from the blank were mostly more negative than the measured ones.", "threshold_shift_of_all_cells_V": {"mean": 0.016, "standard_error": 0.08, "cells": 127, "mean_from_the_stack_with_no_layer": 0.277}, "r2SCAN": {"vacuum_step_hafnia_less_silica_eV": -0.969, "slab_gap_eV": 4.565, "highest_filled_state_shares": {"O": 0.95, "Si": 0.0, "Hf": 0.05, "Be": 0.0, "Mg": 0.0}, "lowest_empty_state_shares": {"O": 0.4, "Si": 0.0, "Hf": 0.6, "Be": 0.0, "Mg": 0.0}, "threshold_shift_V": 0.173, "largest_force_left_eV_per_angstrom": 0.065, "dopants": {"Be": {"effective_coordination_number": 3.26, "oxygen_bond_angstrom": 1.58, "share_of_its_oxygens_on_Si": 0.56, "share_of_its_oxygens_on_Hf": 0.5}, "Mg": {"effective_coordination_number": 4.84, "oxygen_bond_angstrom": 2.08, "share_of_its_oxygens_on_Si": 0.73, "share_of_its_oxygens_on_Hf": 0.55}}, "Si_O_Si_bridges": 41, "oxygens_on_one_Si": 14, "O_O_bonds": 0}, "structure_from_the_learned_potentials": {"cell_angstrom": [10.5, 10.5, 28.0], "elements": "O Si O O Si O O O Si O O O Si Si O O Si O O Si Si Si O O O O O O O Si Si O O Si O Si Si O Si O O O O O O O Si O O Si O Si O Si O Si O O O Si O O O Si O O Si Si O O O O O O Hf O O Hf O Hf O Hf O O Hf O O O O O O Hf O O Hf Hf O O Hf O Hf O O O O O O Hf Hf Hf O Hf O Hf Hf O Hf O O O O Hf O O O Hf Hf O O Hf O O O Hf O O Hf O O O Hf O O O O O O O O Be O Be O Be O Mg Be Be Be Mg", "tags": "1110100111100111100000000110110111001101000010001111101001101001000010112221222212112121221121211111221121111122211211221122122112221211122212211111111111111111", "positions_angstrom": [[0.224, 8.614, 13.005], [0.526, 9.171, 14.529], [5.963, 6.17, 9.334], [5.727, 4.44, 7.538], [5.456, 7.84, 14.386], [9.86, 3.636, 6.138], [4.069, 10.345, 7.877], [7.456, 7.857, 10.631], [2.047, 2.759, 13.489], [6.955, 3.91, 9.963], [5.909, 7.537, 12.821], [3.89, 1.062, 5.534], [5.192, 7.603, 6.322], [5.998, 1.049, 11.368], [0.874, 4.933, 10.274], [3.246, 5.698, 9.308], [1.663, 6.09, 9.448], [2.062, 2.992, 5.887], [9.553, 6.292, 6.296], [6.739, 4.906, 8.696], [4.602, 10.347, 6.332], [10.162, 10.208, 6.764], [0.714, 2.523, 8.075], [4.682, 3.587, 5.45], [3.867, 2.398, 7.793], [0.343, 7.887, 15.525], [3.444, 3.441, 13.903], [0.279, 1.008, 5.967], [8.928, 2.28, 9.41], [8.509, 8.648, 9.632], [3.622, 2.554, 6.173], [1.576, 7.572, 10.137], [2.322, 1.441, 12.49], [6.874, 8.55, 11.978], [6.201, 0.14, 6.499], [4.479, 6.776, 9.166], [2.746, 8.135, 11.117], [0.58, 1.258, 10.509], [4.22, 1.172, 8.819], [3.016, 1.289, 9.868], [7.399, 4.626, 5.562], [4.439, 8.884, 5.624], [8.222, 4.952, 8.009], [5.248, 6.187, 5.528], [5.541, 1.318, 9.8], [1.017, 6.368, 8.004], [5.783, 4.693, 5.946], [9.318, 7.638, 8.632], [0.022, 6.079, 12.488], [0.174, 4.697, 11.744], [2.555, 9.772, 11.374], [2.045, 0.808, 11.02], [1.372, 2.079, 14.816], [8.778, 4.847, 6.463], [6.18, 9.957, 11.498], [7.301, 9.563, 7.002], [8.658, 9.953, 6.223], [1.054, 3.675, 12.633], [1.98, 9.867, 14.518], [10.303, 7.266, 7.388], [7.476, 1.974, 11.652], [10.142, 0.188, 8.318], [4.367, 7.405, 7.693], [8.183, 3.084, 10.576], [7.586, 9.566, 8.605], [0.325, 8.695, 6.734], [10.347, 1.604, 9.086], [0.586, 2.57, 6.459], [9.208, 3.921, 11.501], [6.732, 8.081, 6.6], [9.472, 9.374, 10.683], [4.17, 7.891, 10.334], [8.77, 9.494, 20.535], [5.271, 6.771, 20.734], [1.772, 8.246, 22.12], [10.408, 5.408, 18.865], [3.513, 1.85, 22.544], [0.017, 0.409, 21.014], [5.264, 4.242, 20.538], [0.018, 5.658, 21.021], [6.842, 7.805, 15.304], [5.273, 8.245, 22.125], [3.593, 5.504, 18.858], [9.128, 2.354, 14.227], [7.019, 0.407, 21.021], [3.149, 8.451, 17.734], [7.016, 1.847, 22.549], [7.162, 5.405, 18.796], [0.021, 9.541, 22.487], [1.769, 6.771, 20.732], [8.358, 2.816, 16.527], [8.738, 4.047, 18.285], [1.767, 1.522, 20.728], [6.593, 0.841, 15.019], [8.765, 2.994, 22.125], [1.734, 9.871, 18.331], [3.494, 0.19, 18.961], [8.476, 7.849, 17.556], [6.866, 1.334, 17.163], [5.339, 5.266, 16.835], [1.765, 2.993, 22.121], [7.024, 9.541, 22.497], [4.978, 9.377, 14.267], [6.972, 2.802, 18.633], [3.52, 7.101, 22.544], [5.525, 7.567, 17.902], [3.335, 3.052, 18.206], [5.156, 3.888, 18.304], [10.162, 1.616, 15.959], [3.723, 6.618, 17.044], [0.017, 1.846, 22.545], [3.518, 5.658, 21.019], [8.77, 6.772, 20.733], [5.116, 2.508, 14.506], [1.748, 4.174, 18.369], [8.768, 1.524, 20.732], [10.407, 6.79, 17.143], [8.812, 5.437, 16.719], [3.523, 9.543, 22.496], [0.022, 7.099, 22.548], [0.152, 3.074, 17.617], [8.953, 9.556, 18.466], [5.276, 9.492, 20.539], [5.269, 1.52, 20.735], [5.468, 2.711, 16.528], [8.772, 8.245, 22.122], [7.018, 5.657, 21.022], [5.424, 10.34, 16.871], [9.889, 10.298, 14.816], [3.518, 0.408, 21.018], [7.008, 4.289, 22.499], [1.775, 9.492, 20.535], [10.483, 0.304, 18.966], [5.265, 2.995, 22.124], [6.994, 10.42, 18.858], [0.3, 8.37, 18.308], [4.981, 9.375, 18.475], [8.759, 4.244, 20.541], [7.022, 7.097, 22.55], [1.765, 4.242, 20.538], [7.015, 6.545, 17.003], [0.01, 4.289, 22.495], [3.514, 4.292, 22.496], [6.949, 3.39, 14.014], [1.379, 0.521, 16.734], [5.068, 1.512, 12.577], [8.676, 0.303, 16.889], [1.777, 5.749, 16.974], [8.106, 9.03, 12.946], [5.148, 0.007, 15.337], [3.853, 0.966, 15.04], [2.283, 0.707, 15.411], [4.31, 7.005, 15.152], [8.076, 3.145, 15.059], [2.504, 7.425, 12.518], [7.922, 9.741, 14.814], [9.474, 9.034, 12.164], [7.965, 2.506, 13.191], [0.967, 7.232, 12.711], [3.504, 10.318, 13.338]]}, "structure_after_r2SCAN": {"cell_angstrom": [10.5, 10.5, 28.0], "elements": "O Si O O Si O O O Si O O O Si Si O O Si O O Si Si Si O O O O O O O Si Si O O Si O Si Si O Si O O O O O O O Si O O Si O Si O Si O Si O O O Si O O O Si O O Si Si O O O O O O Hf O O Hf O Hf O Hf O O Hf O O O O O O Hf O O Hf Hf O O Hf O Hf O O O O O O Hf Hf Hf O Hf O Hf Hf O Hf O O O O Hf O O O Hf Hf O O Hf O O O Hf O O Hf O O O Hf O O O O O O O O Be O Be O Be O Mg Be Be Be Mg", "tags": "1110100111100111100000000110110111001101000010001111101001101001000010112221222212112121221121211111221121111122211211221122122112221211122212211111111111111111", "positions_angstrom": [[0.205, 8.688, 12.902], [0.49, 9.269, 14.416], [5.962, 6.167, 9.337], [5.727, 4.44, 7.538], [5.366, 7.936, 14.267], [9.86, 3.636, 6.138], [4.069, 10.345, 7.877], [7.468, 7.85, 10.61], [2.005, 2.842, 13.413], [6.924, 3.888, 9.939], [5.848, 7.586, 12.727], [3.89, 1.062, 5.534], [5.192, 7.603, 6.322], [5.992, 1.074, 11.315], [0.845, 4.982, 10.25], [3.242, 5.708, 9.319], [1.664, 6.121, 9.444], [2.062, 2.992, 5.887], [9.553, 6.292, 6.296], [6.739, 4.906, 8.696], [4.602, 10.347, 6.332], [10.162, 10.208, 6.764], [0.714, 2.523, 8.075], [4.682, 3.587, 5.45], [3.867, 2.398, 7.793], [0.28, 7.988, 15.404], [3.393, 3.553, 13.792], [0.279, 1.008, 5.967], [8.92, 2.281, 9.384], [8.508, 8.654, 9.617], [3.622, 2.554, 6.173], [1.578, 7.618, 10.097], [2.303, 1.516, 12.434], [6.853, 8.58, 11.922], [6.201, 0.14, 6.499], [4.479, 6.776, 9.166], [2.743, 8.159, 11.097], [0.564, 1.272, 10.505], [4.22, 1.172, 8.819], [3.008, 1.282, 9.848], [7.399, 4.626, 5.562], [4.439, 8.884, 5.624], [8.222, 4.952, 8.009], [5.248, 6.187, 5.528], [5.554, 1.348, 9.751], [1.017, 6.368, 8.004], [5.783, 4.693, 5.946], [9.318, 7.638, 8.632], [-0.049, 6.147, 12.438], [0.116, 4.763, 11.7], [2.552, 9.799, 11.366], [2.028, 0.827, 10.999], [1.326, 2.169, 14.734], [8.778, 4.847, 6.463], [6.18, 9.986, 11.415], [7.301, 9.563, 7.002], [8.658, 9.953, 6.223], [0.991, 3.741, 12.578], [1.946, 9.952, 14.418], [10.303, 7.266, 7.388], [7.469, 1.985, 11.618], [10.142, 0.188, 8.318], [4.367, 7.405, 7.693], [8.172, 3.09, 10.541], [7.586, 9.566, 8.605], [0.325, 8.695, 6.734], [10.347, 1.604, 9.086], [0.586, 2.57, 6.459], [9.166, 3.982, 11.434], [6.732, 8.081, 6.6], [9.44, 9.431, 10.65], [4.167, 7.91, 10.318], [8.629, 9.59, 20.365], [5.13, 6.867, 20.564], [1.63, 8.342, 21.95], [10.273, 5.508, 18.701], [3.371, 1.946, 22.374], [-0.124, 0.505, 20.844], [5.123, 4.338, 20.368], [-0.124, 5.754, 20.851], [6.732, 7.907, 15.197], [5.132, 8.341, 21.955], [3.464, 5.611, 18.692], [9.087, 2.465, 14.133], [6.877, 0.503, 20.851], [3.026, 8.556, 17.555], [6.875, 1.943, 22.379], [7.021, 5.497, 18.636], [-0.12, 9.637, 22.317], [1.627, 6.867, 20.562], [8.263, 2.886, 16.419], [8.612, 4.141, 18.14], [1.626, 1.618, 20.558], [6.514, 0.954, 14.875], [8.624, 3.09, 21.955], [1.608, 9.94, 18.186], [3.361, 0.28, 18.795], [8.356, 7.921, 17.404], [6.764, 1.43, 17.032], [5.209, 5.363, 16.664], [1.624, 3.089, 21.951], [6.883, 9.637, 22.327], [4.923, 9.478, 14.12], [6.852, 2.896, 18.504], [3.379, 7.197, 22.374], [5.39, 7.656, 17.76], [3.217, 3.164, 18.047], [5.036, 3.995, 18.153], [10.092, 1.7, 15.849], [3.591, 6.724, 16.886], [-0.124, 1.942, 22.375], [3.377, 5.754, 20.849], [8.628, 6.868, 20.563], [5.065, 2.623, 14.389], [1.634, 4.283, 18.207], [8.626, 1.62, 20.562], [10.27, 6.872, 16.99], [8.675, 5.512, 16.554], [3.382, 9.64, 22.326], [-0.119, 7.195, 22.378], [0.049, 3.169, 17.484], [8.827, 9.63, 18.306], [5.135, 9.588, 20.369], [5.127, 1.616, 20.565], [5.366, 2.809, 16.402], [8.63, 8.341, 21.952], [6.876, 5.753, 20.852], [5.334, 10.428, 16.711], [9.853, 10.4, 14.664], [3.376, 0.504, 20.848], [6.867, 4.386, 22.329], [1.633, 9.588, 20.364], [10.342, 0.39, 18.791], [5.124, 3.091, 21.954], [6.873, 10.524, 18.701], [0.163, 8.446, 18.163], [4.85, 9.474, 18.303], [8.618, 4.34, 20.371], [6.881, 7.193, 22.38], [1.624, 4.338, 20.368], [6.881, 6.628, 16.855], [-0.131, 4.385, 22.325], [3.372, 4.388, 22.326], [6.906, 3.492, 13.916], [1.283, 0.596, 16.6], [5.027, 1.559, 12.482], [8.549, 0.344, 16.697], [1.649, 5.853, 16.822], [8.068, 9.071, 12.904], [5.091, 0.118, 15.186], [3.794, 1.072, 14.921], [2.22, 0.8, 15.301], [4.198, 7.114, 15.002], [8.046, 3.285, 14.958], [2.464, 7.424, 12.475], [7.872, 9.853, 14.747], [9.431, 9.11, 12.125], [7.9, 2.558, 13.137], [0.92, 7.289, 12.647], [3.464, 10.438, 13.246]]}, "run_times": ["melt and quench of 2 cells with the learned potential PET-MAD, 64 runs (160 atoms): 1,995 to 9,053 s each on 4 vCPUs (AMD EPYC, Intel Xeon).", "r²SCAN relaxation, 128 runs (160 atoms): 138 to 1,126 s each on 16 vCPUs (AMD EPYC, Intel Xeon).", "HSE06 single point, 4 runs (160 atoms): 583 to 738 s each on 16 vCPUs (Intel Xeon)."]}